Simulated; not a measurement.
{"material": "amorphous Si₀.₆Hf₀.₄O₁.₇₁N₀.₁₉ on Si₃Ge", "family": "amorphous insulators on silicon, germanium and other cubic channels", "design": {"channel": "Si3Ge", "host": "Si", "guest": "Hf", "share": 0.4, "nitrogen": 0.1}, "what": "one cell of amorphous Si₀.₆Hf₀.₄O₁.₇₁N₀.₁₉", "formula": "Hf15N8O64Si23", "method": "Quenched from the melt with the learned potential PET-MAD, which also gave the vibrations, and relaxed with its cell in r²SCAN (our DFT code). The gap with vibrations is from one snapshot, so its difference from the gap at rest is noisy. A gap is at Γ. It passes over one filled level for every 20 anions, and up to as many empty ones that are spread over fewer than ten atoms. The optical permittivity is from r²SCAN in VASP.", "check_against_measurements": {"summary": "This method failed its check, against internal photoemission from one group on 12 channels and photoemission from seven groups on silicon. Between channels, a change in the insulator's conduction edge over the channel's valence edge was 0.68 eV off (root mean square), where 0.5 was allowed and predicting no change gives 0.70. A change of insulator was 0.69 eV off for electrons, against 0.64, and 0.87 for holes, against 0.92. Without silica, both were about twice as far off as predicting no change. Against internal photoemission, the conduction edges of insulators other than silica lay 0.5 eV too low on silicon, on average, and 0.5 eV too high on germanium. Barriers for holes were 0.7 eV too high on average, and Al₂O₃'s and HfO₂'s on silicon 0.9 to 2.3 eV too high. Nine of the alloy channels weren't compared, SiGe among them. The channel's gap, which the barrier for electrons subtracts, is unchecked, as are the density, the permittivity and the bonds.", "properties": {}}, "caveats": ["By our own rule, a cell is partly crystallised if its cations' strongest Bragg peak is over half a perfect crystal's. Glassy ones have 0.15 to 0.4 of it, and some lie between.", "The hybrid's gaps of these glasses can miss those of real films by about 2 eV either way. Silica's is 9.9 eV against a measured 8.9 (Afanas'ev and Stesmans, 2000)."], "quench_ps": 13.8, "partly_crystallised": false, "density_g_cm3": 4.814, "optical_permittivity_zz": 2.918, "gap_ev": {"r2scan": 4.159, "hse06": 5.171, "dielectric_dependent_pbe0": 6.8, "dielectric_dependent_pbe0_with_vibrations": 6.296}, "cations": {"Hf": {"anions_around": 5.933, "median_bond_angstrom": 2.109}, "Si": {"anions_around": 4.043, "median_bond_angstrom": 1.642}}, "largest_force_left_ev_angstrom": 0.02, "structure_from_learned_potential": {"lattice_angstrom": [[11.561, 0.0, 0.0], [0.0, 11.561, 0.0], [0.0, 0.0, 11.561]], "sites_fractional": [["Si", 0.8519, 0.9662, 0.0219], ["O", 0.4386, 0.2471, 0.3073], ["O", 0.3943, 0.0247, 0.7721], ["Si", 0.265, 0.9751, 0.8069], ["Hf", 0.8886, 0.4556, 0.0308], ["Si", 0.8037, 0.6617, 0.6602], ["O", 0.4281, 0.9897, 0.0881], ["Si", 0.3829, 0.574, 0.9175], ["Hf", 0.135, 0.2798, 0.2227], ["O", 0.0588, 0.1358, 0.1204], ["Hf", 0.0693, 0.5111, 0.636], ["O", 0.0042, 0.7285, 0.1113], ["O", 0.7654, 0.5674, 0.5619], ["Hf", 0.5732, 0.0168, 0.9928], ["Si", 0.0642, 0.0111, 0.1846], ["Hf", 0.3135, 0.2713, 0.4306], ["O", 0.3383, 0.2521, 0.7761], ["O", 0.8933, 0.5454, 0.212], ["Si", 0.271, 0.7149, 0.7153], ["O", 0.4314, 0.3502, 0.536], ["O", 0.7527, 0.6302, 0.7842], ["O", 0.6694, 0.1446, 0.9158], ["N", 0.7104, 0.8308, 0.4085], ["Si", 0.7978, 0.1779, 0.885], ["O", 0.1666, 0.3774, 0.6168], ["O", 0.5913, 0.8871, 0.8882], ["Hf", 0.6728, 0.1721, 0.6133], ["O", 0.1717, 0.2571, 0.9019], ["O", 0.6452, 0.608, 0.26], ["O", 0.9401, 0.9505, 0.139], ["O", 0.3223, 0.5895, 0.429], ["O", 0.8327, 0.224, 0.5375], ["N", 0.6949, 0.0061, 0.5611], ["O", 0.8563, 0.3036, 0.93], ["Si", 0.9286, 0.6817, 0.2164], ["Si", 0.2939, 0.0279, 0.0763], ["O", 0.6615, 0.3779, 0.5868], ["O", 0.2525, 0.3898, 0.1139], ["O", 0.1967, 0.5815, 0.2345], ["O", 0.5757, 0.8146, 0.2222], ["Hf", 0.8274, 0.2214, 0.3596], ["O", 0.5787, 0.4126, 0.3791], ["O", 0.0977, 0.5806, 0.4506], ["N", 0.7775, 0.0538, 0.3323], ["Si", 0.5708, 0.8385, 0.3612], ["Si", 0.2337, 0.5318, 0.1074], ["O", 0.1318, 0.5472, 0.0113], ["O", 0.4775, 0.7584, 0.427], ["O", 0.1586, 0.6762, 0.6352], ["O", 0.4543, 0.1666, 0.9354], ["Hf", 0.8611, 0.9012, 0.3185], ["O", 0.746, 0.7894, 0.6445], ["O", 0.3965, 0.4348, 0.9205], ["Hf", 0.0459, 0.7544, 0.5057], ["O", 0.2506, 0.9921, 0.946], ["O", 0.9781, 0.2596, 0.3021], ["Si", 0.5703, 0.2722, 0.3385], ["O", 0.1401, 0.895, 0.5043], ["O", 0.8123, 0.4081, 0.4096], ["N", 0.272, 0.6205, 0.8295], ["O", 0.8085, 0.193, 0.738], ["N", 0.2073, 0.3869, 0.3553], ["O", 0.8611, 0.8386, 0.9597], ["Hf", 0.1767, 0.2247, 0.7086], ["N", 0.8953, 0.082, 0.9414], ["O", 0.9018, 0.8825, 0.5008], ["O", 0.0274, 0.1634, 0.5798], ["O", 0.5229, 0.5638, 0.5389], ["O", 0.1935, 0.9632, 0.1591], ["Si", 0.4372, 0.1557, 0.7941], ["Si", 0.7607, 0.8776, 0.5379], ["Si", 0.9258, 0.2396, 0.652], ["Si", 0.206, 0.5323, 0.3686], ["O", 0.2809, 0.1683, 0.1009], ["O", 0.9085, 0.3956, 0.6241], ["Hf", 0.3248, 0.2883, 0.9717], ["Si", 0.6667, 0.719, 0.1791], ["O", 0.0179, 0.3475, 0.0841], ["Hf", 0.7301, 0.4653, 0.2588], ["O", 0.9415, 0.6672, 0.6251], ["Hf", 0.0173, 0.2179, 0.9644], ["O", 0.0281, 0.0002, 0.3222], ["O", 0.6863, 0.2828, 0.2537], ["O", 0.883, 0.6112, 0.9723], ["Hf", 0.1247, 0.0631, 0.472], ["O", 0.198, 0.1558, 0.3372], ["O", 0.5389, 0.9756, 0.3739], ["Si", 0.791, 0.432, 0.5464], ["O", 0.8042, 0.7604, 0.2055], ["N", 0.6197, 0.1849, 0.443], ["O", 0.0644, 0.5129, 0.8028], ["O", 0.659, 0.6916, 0.0459], ["O", 0.5452, 0.1859, 0.717], ["O", 0.9749, 0.7419, 0.3361], ["O", 0.2649, 0.8461, 0.7583], ["Si", 0.5418, 0.4291, 0.5179], ["O", 0.3791, 0.7055, 0.6259], ["O", 0.1686, 0.0541, 0.7463], ["O", 0.4988, 0.6392, 0.8747], ["Si", 0.4213, 0.6556, 0.5033], ["Si", 0.6555, 0.0425, 0.4181], ["Hf", 0.6423, 0.7243, 0.884], ["O", 0.0093, 0.2527, 0.7681], ["O", 0.7382, 0.4334, 0.095], ["O", 0.3454, 0.6001, 0.0546], ["Si", 0.1305, 0.6124, 0.8826], ["O", 0.2544, 0.1558, 0.5511], ["N", 0.065, 0.7388, 0.8815], ["O", 0.722, 0.978, 0.0742], ["Si", 0.9586, 0.7327, 0.9731]]}, "structure_after_r2scan": {"lattice_angstrom": [[11.594, -0.102, 0.13], [-0.102, 11.562, 0.051], [0.13, 0.051, 11.476]], "sites_fractional": [["Si", 0.8508, 0.9692, 0.0236], ["O", 0.4445, 0.2454, 0.304], ["O", 0.3908, 0.0257, 0.7636], ["Si", 0.2626, 0.9743, 0.8056], ["Hf", 0.8983, 0.4613, 0.0266], ["Si", 0.8016, 0.6586, 0.6634], ["O", 0.4264, 0.9904, 0.0929], ["Si", 0.38, 0.577, 0.9123], ["Hf", 0.1388, 0.2786, 0.2207], ["O", 0.0604, 0.1356, 0.1182], ["Hf", 0.068, 0.5101, 0.6386], ["O", 0.0069, 0.7371, 0.1099], ["O", 0.7658, 0.5672, 0.5617], ["Hf", 0.5742, 0.0193, 0.9977], ["Si", 0.0628, 0.0115, 0.1843], ["Hf", 0.316, 0.2684, 0.4274], ["O", 0.3395, 0.2508, 0.7737], ["O", 0.8979, 0.5473, 0.2124], ["Si", 0.2676, 0.7153, 0.7127], ["O", 0.4316, 0.3441, 0.5354], ["O", 0.7489, 0.6237, 0.7883], ["O", 0.6688, 0.1542, 0.927], ["N", 0.7103, 0.8257, 0.4121], ["Si", 0.7975, 0.1839, 0.8898], ["O", 0.1666, 0.3801, 0.6208], ["O", 0.5944, 0.8958, 0.8868], ["Hf", 0.6755, 0.168, 0.6162], ["O", 0.1724, 0.2627, 0.9005], ["O", 0.6452, 0.6032, 0.2522], ["O", 0.9377, 0.9532, 0.1406], ["O", 0.3203, 0.5841, 0.4305], ["O", 0.8351, 0.2208, 0.5375], ["N", 0.6926, 0.0025, 0.5636], ["O", 0.8598, 0.3086, 0.929], ["Si", 0.9311, 0.6843, 0.2153], ["Si", 0.294, 0.0282, 0.0764], ["O", 0.6616, 0.376, 0.5876], ["O", 0.2509, 0.3922, 0.1099], ["O", 0.1951, 0.5801, 0.2358], ["O", 0.5817, 0.8135, 0.2216], ["Hf", 0.8295, 0.2201, 0.3589], ["O", 0.5831, 0.4098, 0.3799], ["O", 0.095, 0.5762, 0.4525], ["N", 0.7783, 0.0521, 0.3342], ["Si", 0.5733, 0.8343, 0.3618], ["Si", 0.2304, 0.5335, 0.1064], ["O", 0.1254, 0.5501, 0.0153], ["O", 0.4773, 0.7509, 0.4224], ["O", 0.1561, 0.6763, 0.6338], ["O", 0.4512, 0.1634, 0.934], ["Hf", 0.8599, 0.9006, 0.3198], ["O", 0.7418, 0.7857, 0.6509], ["O", 0.3982, 0.4385, 0.9151], ["Hf", 0.0436, 0.7541, 0.5061], ["O", 0.2538, 0.9894, 0.9463], ["O", 0.9822, 0.2544, 0.304], ["Si", 0.5745, 0.2695, 0.3389], ["O", 0.138, 0.8952, 0.504], ["O", 0.8149, 0.4075, 0.4088], ["N", 0.268, 0.6187, 0.8266], ["O", 0.8074, 0.1934, 0.741], ["N", 0.2094, 0.3834, 0.3554], ["O", 0.8653, 0.8452, 0.958], ["Hf", 0.1771, 0.2241, 0.7091], ["N", 0.8924, 0.0874, 0.944], ["O", 0.8991, 0.8802, 0.5036], ["O", 0.027, 0.1621, 0.5807], ["O", 0.5201, 0.5589, 0.54], ["O", 0.1911, 0.9632, 0.1599], ["Si", 0.4361, 0.1541, 0.7925], ["Si", 0.7578, 0.8747, 0.5419], ["Si", 0.9258, 0.2389, 0.6525], ["Si", 0.2044, 0.5283, 0.3703], ["O", 0.2808, 0.1694, 0.0989], ["O", 0.9067, 0.3951, 0.6243], ["Hf", 0.3263, 0.2901, 0.9675], ["Si", 0.6693, 0.7178, 0.1745], ["O", 0.0187, 0.3478, 0.086], ["Hf", 0.7339, 0.4649, 0.2566], ["O", 0.9393, 0.6673, 0.6298], ["Hf", 0.0174, 0.2218, 0.9649], ["O", 0.0263, 0.0003, 0.3234], ["O", 0.6907, 0.2808, 0.2521], ["O", 0.8832, 0.6191, 0.9747], ["Hf", 0.1233, 0.0629, 0.4718], ["O", 0.2007, 0.1547, 0.3351], ["O", 0.5407, 0.9706, 0.376], ["Si", 0.7913, 0.4321, 0.5459], ["O", 0.8057, 0.7587, 0.2045], ["N", 0.6203, 0.1824, 0.4454], ["O", 0.0563, 0.5134, 0.8083], ["O", 0.6595, 0.698, 0.0393], ["O", 0.5495, 0.1876, 0.7218], ["O", 0.9751, 0.742, 0.3366], ["O", 0.2633, 0.8463, 0.7548], ["Si", 0.5427, 0.425, 0.5193], ["O", 0.3774, 0.7046, 0.6235], ["O", 0.1648, 0.0541, 0.7516], ["O", 0.4942, 0.6488, 0.8691], ["Si", 0.4202, 0.6495, 0.5025], ["Si", 0.6546, 0.0407, 0.4202], ["Hf", 0.6396, 0.7307, 0.8774], ["O", 0.0091, 0.253, 0.7677], ["O", 0.7476, 0.4342, 0.0927], ["O", 0.3412, 0.6031, 0.0499], ["Si", 0.1267, 0.6141, 0.8835], ["O", 0.2525, 0.155, 0.5506], ["N", 0.0678, 0.7419, 0.8784], ["O", 0.7207, 0.9769, 0.0777], ["Si", 0.9606, 0.7399, 0.9716]]}, "run_times": ["r²SCAN and HSE06 on the channel's crystal in our DFT code (8 atoms): 120 s on 16 vCPUs (Intel Xeon).", "melt, quench and vibrations of the glass with PET-MAD, 6 runs (110 atoms): 2,284 to 2,902 s each on 4 vCPUs (AMD EPYC).", "r²SCAN relaxation of the glass in our DFT code, 6 runs (110 atoms): 137 to 365 s each on 16 vCPUs (AMD EPYC, Intel Xeon).", "levels of the glass in our DFT code, once with HSE06 and twice with dielectric-dependent PBE0, 6 runs (110 atoms): 372 to 637 s each on 16 vCPUs (AMD EPYC, Intel Xeon).", "melt and quench of the insulator on the channel with PET-MAD, 10 runs (228 atoms): 1,138 to 1,678 s each on 16 vCPUs (AMD EPYC).", "r²SCAN relaxation of the stack in our DFT code, 10 runs (228 atoms): 170 to 402 s each on 16 vCPUs (AMD EPYC, Intel Xeon)."]}